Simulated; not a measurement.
{"series": "Ir(EtCp)(chd)* + O* → Ir(cyclo[C(CHCH3)CHCHCHCH])(chd)* + OH* (EtCp is ethylcyclopentadienyl, C7H9) (chd is 1,3-cyclohexadiene, C6H8), on the clean faces of conductors", "what_changes": "the face", "about": "These values are gathered from the members' own records, and the series may have further members that aren't given here. A pair of members is compared in the methods that have both. The methods disagree on it if two put it in opposite orders, each by more than any stated margin, and it's otherwise too close to tell if one is within that margin. Signs are counted likewise. A percentage is null where the mean size is within the margin. Agreement between methods doesn't show that they're right.", "quantities": [{"quantity": "the reaction's energy, in eV", "methods_and_checks": ["Plane-wave PAW DFT. rev-vdW-DF2 made the structures and vibrations, from starts that learned potentials proposed, and r²SCAN+rVV10, optB88-vdW and RPBE are single points on those structures. optB88-vdW is close kin to rev-vdW-DF2, so their agreement shows little, and RPBE has no dispersion, so it binds large fragments too weakly. A star marks what is adsorbed. Each fragment is alone in its cell on a clean face, where a film that grows is crowded and rough. Energies are electronic, with no zero-point energy unless they say so. Against 9 binding energies of H, O and small molecules on Ru, Rh and Ir, derived from measurements, the mean absolute error was 0.33 eV (29% of the mean size) in rev-vdW-DF2, 0.49 (43%) in r²SCAN+rVV10, 0.33 (29%) in optB88-vdW and 0.29 (25%) in RPBE. In rev-vdW-DF2, all of them were too strong. RPBE's error is mostly that of NH₃ and two alkanes, which it binds too weakly or not at all. In rev-vdW-DF2, 7 differences between them of over 0.2 eV (0.61 on average) were 25% off, and 100% had the right sign. So rev-vdW-DF2 missed our pass mark (0.2 eV and 25%, with differences under 50% off and 85% right in sign). Trends between faces are barely tested. No measured case had a halogen, a precursor or a large ligand, or was on Mo or a compound. In all 26 whole reactions that were checked against tabulated enthalpies (of metal halides, carbonyls and RuO₄), all four methods put the way from the gaseous precursor to the film too far uphill, by a mean 1.6 to 1.9 eV a molecule (47% to 57% of the mean size). Their spread doesn't show this error, and how it's shared among the steps is unknown."], "members": [{"member": "Ir(111)", "note": "Ir(EtCp)(chd)* is taken as it lands from the gas, with no full bond from its Ir to the slab. A form with one may be much lower, and may be the one in which it lands on another face. Ir(cyclo[C(CHCH3)CHCHCHCH])(chd)* has a ring that lies on the slab, and holds its Ir by only one carbon, so it's well on the way to splitting.", "rev-vdW-DF2": -2.73, "r²SCAN+rVV10": -3.04, "optB88-vdW": -2.52, "RPBE": -1.22}, {"member": "Ir(211)", "note": "Ir(EtCp)(chd)* has a ring that lies on the slab, and holds its Ir by only one carbon, so it's well on the way to splitting. Ir(cyclo[C(CHCH3)CHCHCHCH])(chd)* has a ring that lies on the slab, and holds its Ir by only one carbon, so it's well on the way to splitting.", "rev-vdW-DF2": -1.04, "r²SCAN+rVV10": -1.22, "optB88-vdW": -1.03, "RPBE": -0.84}], "agreement": {"margin": 0.05, "all methods but RPBE": {"on_each_member's_sign": {"agree": 2, "disagree": 0}, "on_each_pair's_order": {"agree": 1, "disagree": 0}}, "all methods": {"on_each_member's_sign": {"agree": 2, "disagree": 0}, "on_each_pair's_order": {"agree": 1, "disagree": 0}}, "r²SCAN+rVV10 against rev-vdW-DF2": {"on_each_member's_sign": {"agree": 2, "disagree": 0}, "on_each_pair's_order": {"agree": 1, "disagree": 0}, "mean_difference": -0.245, "mean_absolute_difference_as_percent_of_the_mean_size": 13.0, "mean_absolute_difference_in_changes_between_members_as_percent_of_their_mean_size": 7.7}, "optB88-vdW against rev-vdW-DF2": {"on_each_member's_sign": {"agree": 2, "disagree": 0}, "on_each_pair's_order": {"agree": 1, "disagree": 0}, "mean_difference": 0.11, "mean_absolute_difference_as_percent_of_the_mean_size": 5.8, "mean_absolute_difference_in_changes_between_members_as_percent_of_their_mean_size": 11.8}, "RPBE against rev-vdW-DF2": {"on_each_member's_sign": {"agree": 2, "disagree": 0}, "on_each_pair's_order": {"agree": 1, "disagree": 0}, "mean_difference": 0.855, "mean_absolute_difference_as_percent_of_the_mean_size": 45.4, "mean_absolute_difference_in_changes_between_members_as_percent_of_their_mean_size": 77.5}}}, {"quantity": "the barrier, as the rise from the reactants to the highest of them, the top and the products, in eV", "methods_and_checks": ["Plane-wave PAW DFT. rev-vdW-DF2 made the structures and vibrations, from starts that learned potentials proposed, and r²SCAN+rVV10, optB88-vdW and RPBE are single points on those structures. optB88-vdW is close kin to rev-vdW-DF2, so their agreement shows little, and RPBE has no dispersion, so it binds large fragments too weakly. A star marks what is adsorbed. Each fragment is alone in its cell on a clean face, where a film that grows is crowded and rough. Energies are electronic, with no zero-point energy unless they say so. Against 15 barriers of small molecules on Ru, Rh, Ir and NiAl, derived from measurements (three are those of functionals that match molecular beams, one of them RPBE), the mean absolute error was 0.41 eV (46% of the mean size) in rev-vdW-DF2, 0.50 (55%) in r²SCAN+rVV10, 0.35 (39%) in optB88-vdW and 0.16 (18%) in RPBE. On average rev-vdW-DF2 put the 7 from the gas 0.56 eV (77%) too low, the 5 splittings on the surface 0.29 eV (31%) too low and the 3 recombinations 0.28 eV (22%) too high. In rev-vdW-DF2, 29 differences between them of over 0.2 eV (0.87 on average) were 58% off, and 86% had the right sign. So rev-vdW-DF2 missed our pass mark (0.2 eV and 25%, with differences under 50% off and 85% right in sign). RPBE met it. Trends between faces are barely tested. No measured case had a halogen, a precursor or a large ligand, or was on Mo or a silicide. In all 26 whole reactions that were checked against tabulated enthalpies (of metal halides, carbonyls and RuO₄), all four methods put the way from the gaseous precursor to the film too far uphill, by a mean 1.6 to 1.9 eV a molecule (47% to 57% of the mean size). Their spread doesn't show this error, and how it's shared among the steps is unknown."], "members": [{"member": "Ir(111)", "note": "Ir(EtCp)(chd)* is taken as it lands from the gas, with no full bond from its Ir to the slab. A form with one may be much lower, and may be the one in which it lands on another face. Ir(cyclo[C(CHCH3)CHCHCHCH])(chd)* has a ring that lies on the slab, and holds its Ir by only one carbon, so it's well on the way to splitting.", "rev-vdW-DF2": 1.34, "r²SCAN+rVV10": 1.56, "optB88-vdW": 1.34, "RPBE": 1.09}, {"member": "Ir(211)", "note": "Ir(EtCp)(chd)* has a ring that lies on the slab, and holds its Ir by only one carbon, so it's well on the way to splitting. Ir(cyclo[C(CHCH3)CHCHCHCH])(chd)* has a ring that lies on the slab, and holds its Ir by only one carbon, so it's well on the way to splitting.", "rev-vdW-DF2": 1.95, "r²SCAN+rVV10": 2.07, "optB88-vdW": 2.03, "RPBE": 2.03}], "agreement": {"margin": 0.05, "all methods but RPBE": {"on_each_member's_sign": {"agree": 2, "disagree": 0}, "on_each_pair's_order": {"agree": 1, "disagree": 0}}, "all methods": {"on_each_member's_sign": {"agree": 2, "disagree": 0}, "on_each_pair's_order": {"agree": 1, "disagree": 0}}, "r²SCAN+rVV10 against rev-vdW-DF2": {"on_each_member's_sign": {"agree": 2, "disagree": 0}, "on_each_pair's_order": {"agree": 1, "disagree": 0}, "mean_difference": 0.17, "mean_absolute_difference_as_percent_of_the_mean_size": 10.3, "mean_absolute_difference_in_changes_between_members_as_percent_of_their_mean_size": 16.4}, "optB88-vdW against rev-vdW-DF2": {"on_each_member's_sign": {"agree": 2, "disagree": 0}, "on_each_pair's_order": {"agree": 1, "disagree": 0}, "mean_difference": 0.04, "mean_absolute_difference_as_percent_of_the_mean_size": 2.4, "mean_absolute_difference_in_changes_between_members_as_percent_of_their_mean_size": 13.1}, "RPBE against rev-vdW-DF2": {"on_each_member's_sign": {"agree": 2, "disagree": 0}, "on_each_pair's_order": {"agree": 1, "disagree": 0}, "mean_difference": -0.085, "mean_absolute_difference_as_percent_of_the_mean_size": 10.0, "mean_absolute_difference_in_changes_between_members_as_percent_of_their_mean_size": 54.1}}}]}